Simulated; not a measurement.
{"material": "LaAl₀.₇₅Sc₀.₂₅O₃/KSbO₃ on GdScO₃(001)", "family": "junctions of perovskite oxides", "design": {"substrate": "GdScO3", "face": "001", "first": "LaAl0.75Sc0.25O3", "second": "KSbO3"}, "method": "PAW at 520 eV. Each layer is relaxed in r²SCAN as a strained bulk crystal. Its band edges are those of a dielectric-dependent hybrid, which is PBE0 with its share of exact exchange set once to the inverse of the layer's electronic permittivity in r²SCAN. r²SCAN adds the shifts from a finer k-mesh and from spin–orbit coupling. The potentials at the atoms of an r²SCAN superlattice line up the two layers, whose middles are held while the interfaces relax, and the barriers are the mean of its two interfaces'.", "check_against_measurements": {"summary": "The barrier for holes was compared with five measured junctions (Schafranek et al., 2011; Treske et al., 2015; Baniecki et al., 2017; Kim et al., 2019; Hoffmann et al., 2026), which are too few for a verdict. Two of the five are photoemission values that their authors think 0.3 and 0.4 eV too small, and two more junctions were left out since laboratories disagree. Its mean error was 0.58 eV in a value, more than the measured values' mean size of 0.34 eV, and 0.43 eV in a change between two junctions, which beats predicting no change (0.73 eV) only through one of the five. Two barriers calculated as 1.1 eV were measured as 0.16 and 0.30 eV, and one calculated as −0.54 eV as 0.15 eV. HSE06, which hadn't been chosen beforehand, did better on the same five, with 0.37 eV in a value and 0.16 eV in a change. The barrier for electrons did worse than predicting no change, with a mean error of 1.2 eV on six junctions, whose values were derived from valence offsets and gaps, or from tunnelling fits that their authors call underestimates (Kim et al., 2017 and 2019; Cho et al., 2021). Alloys and the gaps are unchecked.", "properties": {"barrier for holes": {"bar": "missed, with too few cases, an error in a change of 0.43 eV, against a bar of 0.35 and 0.73 for predicting no change, and an error in a value of 0.58 eV, against a bar of 0.17", "least_change_taken_as_resolved": "0.75 eV"}}, "failed": {"barrier for electrons": "an error in a change of 0.83 eV, against a bar of 0.13 and 0.27 for predicting no change"}}, "no_result": "A layer has next to no gap in r²SCAN, so it has no permittivity to set the hybrid by.", "run_times": ["r²SCAN relaxation of a strained layer in the DFT code, 4 runs (20 atoms): 24 to 60 s each on 16 vCPUs (AMD EPYC, Intel Xeon).", "r²SCAN bands and permittivity of a strained layer in the DFT code (20 atoms): 196 s on 16 vCPUs (Intel Xeon).", "r²SCAN bands and permittivity of a strained layer in the DFT code, with no result: 6 s on 16 vCPUs (AMD EPYC).", "r²SCAN relaxation of the superlattice (120 atoms): 319 s on 16 vCPUs (Intel Xeon)."]}